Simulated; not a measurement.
{"formula": "Y2Pd5Au", "space_group": "Pbam", "property": "plasma frequency and Fermi velocity", "method": {"name": "r²SCAN", "program": "The DFT code and BoltzTraP2 26.3.1", "known_error": "In our tests on 28 metals, its plasma frequencies missed the measured ones by 13% in the median and were mostly too high, most of all in the magnets Fe and FeSn, at 1.7 and 2.6 times the measured."}, "notes": ["BoltzTraP2 interpolated the bands from 892 irreducible k-points. The sums over the Fermi surface are at 300 K, without spin–orbit coupling. The plasma frequency is Drude's, unscreened. All electrons are taken to have one mean free path λ, which isn't calculated. Correlations that make electrons heavier are left out."], "values": {"plasma_frequency_eV": 3.97, "rms_fermi_velocity_1e5_m_per_s": 7.58, "resistivity_times_mean_free_path_1e-16_ohm_m2": 24.9, "lowest_plasma_frequency_eV": 3.43, "highest_plasma_frequency_eV": 4.27, "resistivity_times_mean_free_path_along_best_axis_1e-16_ohm_m2": 21.8, "resistivity_times_mean_free_path_along_worst_axis_1e-16_ohm_m2": 30.5}, "structure": {"cell": {"a": 5.792, "b": 11.585, "c": 4.156}, "sites": [["Y", "4g", 0.2341, 0.1296, 0], ["Pd", "2b", 0, 0, 0.5], ["Pd", "4g", 0.2393, 0.3771, 0], ["Pd", "4h", 0.0143, 0.7501, 0.5], ["Au", "2d", 0, 0.5, 0.5]], "relaxed_in": "r²SCAN", "starting_structure": "a calculated one from the Alexandria database"}, "ground_state": {"method": "r²SCAN", "program": "dft", "energy_above_hull_meV_per_atom": 0, "magnetic_order": "none"}, "notes_on_the_results": {"notes": ["The plasma frequency is 4.27 eV along a, 4.17 along b and 3.43 along c, with a root mean square of 3.97. On their own k-mesh, these sums have 0.18 states per eV and atom at the Fermi level.", "The resistivity times λ is 21.8 × 10⁻¹⁶ Ω m² along a, 23.7 along b and 30.5 along c, with a harmonic mean of 24.9."]}, "run_times": {"this_property": ["r²SCAN single point with band energies, 8 runs (16 atoms, 180 k-points): from 18 s (bands at 56 k-points) to 44 s (bands at 320 k-points) on 16 vCPUs (AMD EPYC), summing to 3.7 min.", "BoltzTraP2, band interpolation and Boltzmann transport, 4 runs (16 atoms, 4 bands): from 6 s (56 irreducible k-points) to 9 s (892 irreducible k-points) on 4 vCPUs (AMD EPYC), summing to 28 s.", "Together these used 61 vCPU-minutes."]}}